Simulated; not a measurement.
{"formula": "Ca2NpTcN5", "space_group": "Cmc2_1", "property": "relaxed structure and formation energy", "method": {"name": "r²SCAN", "program": "dft", "known_error": "On compounds of Pa to Cm in our tests, with or without rVV10, it missed over 50 measured formation enthalpies by 0.07 to 0.08 eV per atom and 147 volumes by 2.2% on average."}, "notes": ["A learned potential took the relaxation's first steps, and DFT finished it. No distortion of lower symmetry was looked for, except any that an order of spins or orbitals brings, so the crystal may be unstable against one.", "The values with spin–orbit coupling rest on a further run, with no atom moved and the spins started along c. All the others leave it out. With Pa to Cm we haven't tested the coupling's effect on the formation energy against measurement, and it can differ much between functionals and between programs.", "The hull is built from a list of measured and predicted phases of these elements, in the same method. Most of those were relaxed by a learned potential and then loosely by DFT, which in a few left the potential's cell as it was.", "In our tests the cohesive energies of 22 transition metals missed by 0.4 eV per atom on average, and a compound carries its elements' errors in proportion.", "In our tests the cohesive energies of Th to Cm missed by up to 1 eV per atom.", "The density takes Tc's mass number as 98.", "A label such as Ca1 counts that element's sites, in the structure's order.", "Our list of phases has no other structure of this formula, so none was compared.", "A partly filled 5f shell has several states in r²SCAN, and a calculation can end in one that is up to 0.1 eV per atom above the lowest, with another gap and another ranking of the magnetic orders.", "The moments on neptunium are the spins alone, without the orbital moment, which opposes the spin and is usually as large or larger. The real moments on neptunium, and their order, may be quite different, or they may vanish.", "Its band edges weren't searched for again with spin–orbit coupling, so its gap with that may be too wide. Its two gaps alone don't show whether spin–orbit coupling has inverted the bands.", "r²SCAN can choose the wrong magnetic order, or give one to a crystal that really has none."], "structure": {"cell": {"a": 3.448, "b": 13.418, "c": 10.621}, "sites": [["Ca", "4a", 0, 0.1026, 0], ["Ca", "4a", 0, 0.1479, 0.3511], ["Np", "4a", 0, 0.2083, 0.6433], ["Tc", "4a", 0, 0.4779, 0.2249], ["N", "4a", 0, 0.0401, 0.6381], ["N", "4a", 0, 0.284, 0.0164], ["N", "4a", 0, 0.316, 0.2613], ["N", "4a", 0, 0.3665, 0.6696], ["N", "4a", 0, 0.4953, 0.8823]], "relaxed_in": "r²SCAN", "before_relaxation": {"source": "a calculated one from the Alexandria database", "space_group": "Cmc2_1", "cell": {"a": 3.457, "b": 13.447, "c": 10.74}, "sites": [["Ca", "4a", 0, 0.1018, 0], ["Ca", "4a", 0, 0.1461, 0.3552], ["Np", "4a", 0, 0.2096, 0.6464], ["Tc", "4a", 0, 0.4773, 0.2226], ["N", "4a", 0, 0.0414, 0.6373], ["N", "4a", 0, 0.283, 0.0206], ["N", "4a", 0, 0.313, 0.263], ["N", "4a", 0, 0.3672, 0.6714], ["N", "4a", 0, 0.4959, 0.8828]]}}, "values": {"formation_energy_eV_per_atom": -1.016, "energy_above_hull_meV_per_atom": 22, "cohesive_energy_eV_per_atom": 5.32, "band_gap_eV": 0.32, "gap_is_direct": false, "least_direct_gap_eV": 0.33, "density_g_per_cm3": 6.56, "volume_Å3_per_atom": 13.65, "magnetic_order": "antiferromagnetic", "kind_of_order_is_decided_in_this_method": true, "net_moment_μB_per_formula_unit": 0.0, "formation_energy_with_spin_orbit_eV_per_atom": -1.04, "band_gap_with_spin_orbit_eV": 0.24, "dimensions_of_bonding": 3, "is_polar": true, "nearest_neighbours_Å": {"Tc–N": 1.71, "Np–N": 2.14, "Ca–N": 2.41}, "neighbours": {"Ca1": "8 N (6 at 2.41 to 2.57 and 2 at 3.25 Å)", "Ca2": "7 N at 2.45 to 2.63 Å", "Np": "6 N at 2.14 to 2.26 Å, 2 Tc at 3.16 Å, 5 Ca (1 at 3.21, 2 at 3.40 and 2 at 3.42 Å) and 2 Np at 3.45 Å [NpN₆ octahedron, angles 75 to 106°]", "Tc": "5 N (1 at 1.71 and 4 at 1.97 to 2.21 Å), 2 Np at 3.16 Å and 2 Ca at 3.16 Å [TcN₅ trigonal bipyramid]", "N1": "2 Tc at 1.97 Å (122° apart), 1 Np at 2.26 Å and 1 Ca at 2.41 Å", "N2": "2 Np at 2.19 Å (104° apart) and 3 Ca (1 at 2.44 and 2 at 2.63 Å)", "N3": "2 Np at 2.16 Å, 1 Tc at 2.21 Å and 3 Ca (1 at 2.45 and 2 at 3.25 Å)", "N4": "1 Np at 2.14 Å, 1 Tc at 2.17 Å and 4 Ca (2 at 2.53 and 2 at 2.59 Å)", "N5": "1 Tc at 1.71 Å and 4 Ca (2 at 2.57 and 2 at 2.60 Å)"}, "shortest_distances_of_other_pairs_Å": {"Ca–Ca": 3.45, "Tc–Tc": 3.45}, "lowest_mixture_of_other_formulas": [{"formula": "CaTcN2", "space_group": "Pnma", "share_of_atoms": 0.444, "formation_energy_eV_per_atom": -0.738, "structure_is_from": "Alexandria"}, {"formula": "Ca3NpN4", "space_group": "P2/c", "share_of_atoms": 0.296, "formation_energy_eV_per_atom": -1.419, "structure_is_from": "Alexandria"}, {"formula": "Np16N25", "space_group": "R3", "share_of_atoms": 0.19, "formation_energy_eV_per_atom": -1.52, "structure_is_by_analogy": true}, {"formula": "N2", "space_group": "Pa-3", "share_of_atoms": 0.069, "formation_energy_eV_per_atom": -0.016, "structure_is_from": "the Materials Project"}], "energy_above_that_mixture_meV_per_atom": 22}, "notes_on_the_results": {"notes": ["Through its 8 N, Ca1 shares faces with 2 Ca, edges with 4 Ca, 3 Np and 4 Tc, and corners with 4 Ca and 3 Np. Through its 7 N, Ca2 shares faces with 2 Ca, edges with 4 Ca, 3 Np and 2 Tc, and corners with 4 Ca, 2 Np and 1 Tc. Through its 6 N, Np shares edges with 6 Ca, 2 Np and 2 Tc, and corners with 5 Ca and 1 Tc. Through its 5 N, Tc shares edges with 6 Ca and 2 Np, and corners with 1 Ca, 1 Np and 2 Tc (Tc–N–Tc 122°).", "The formation energy is relative to fcc Ca, α-Np, hcp Tc and N₂ molecules.", "Technetium and neptunium have no stable isotopes, so this crystal is radioactive.", "Its gap is called direct or indirect in the zone of the magnetic cell, which is twice as large as the crystal's primitive cell and folds its bands. r²SCAN puts the filled 5f levels of neptunium too high and the empty ones too low, so the real gap may be much wider than r²SCAN's."]}, "run_times": {"relaxation_and_ground_state": ["The learned potential PET-OMat, first guess at the structure, which DFT may not use (18 atoms): 10 s on 4 vCPUs (AMD EPYC).", "r²SCAN single point, 2 runs (18 atoms): 70 s (180 k-points, light settings) and 2.5 min (81 k-points, spin-polarised) on 4 vCPUs (Intel Xeon).", "r²SCAN single point, 19 runs (spin-polarised): from 40 s (18 atoms, 180 k-points, light settings) to 8.9 min (72 atoms, 40 k-points, light settings) on 16 vCPUs, summing to 42 min.", "r²SCAN single point (72 atoms, 40 k-points, spin-polarised, light settings): 16 min on 32 vCPUs (Intel Xeon).", "r²SCAN relaxation, 3 runs (spin-polarised): from 2.2 min (18 atoms, 180 k-points, 2 steps) to 6.7 min (36 atoms, 48 k-points, 7 steps) on 16 vCPUs (Intel Xeon), summing to 13 min.", "r²SCAN single point with band energies, 4 runs (36 atoms, spin-polarised): from 74 s (36 k-points, bands at 14 k-points) to 9.4 min (90 k-points, bands at 101 k-points) on 16 vCPUs (Intel Xeon), summing to 17 min.", "r²SCAN+SOC single point with band energies (36 atoms, 36 k-points, bands at 14 k-points): 14 min on 16 vCPUs (Intel Xeon).", "Together these used 31 vCPU-hours."]}}